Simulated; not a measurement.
{"formula": "ScAuSn", "space_group": "F-43m", "property": "shifts of the vibrations at Γ with pressure", "method": {"name": "harmonic modes at Γ, from force constants by perturbation theory in r²SCAN, in cells with 1% less and more volume, with the shape and atoms relaxed", "program": "The DFT code, with our own scripts for the modes and their slopes", "known_error": "In our tests on 14 insulators without moments, half of 62 measured slopes, all under 10 cm⁻¹ per GPa, were met within 0.4, and nine in ten within 1.1."}, "notes": ["A Grüneisen parameter is −d ln ν/d ln V, and a slope is that times the frequency over the bulk modulus, both at zero pressure and 0 K.", "In our tests, two codes' Grüneisen parameters differed by up to 0.15 for lines above 170 cm⁻¹, and mostly by up to 0.4 for those from 90 to 150, and none under 90 was compared. For a line near 90 cm⁻¹ that pressure softens fast, they were −5.9 and −4.4.", "Polar modes are taken at their transverse frequencies.", "The values leave out spin–orbit coupling.", "The remaining notes are on the crystal's structure and ground state.", "In an intermetallic compound, boride, carbide or silicide of a transition metal, the gap in r²SCAN can be too wide as well as too narrow.", "With spin–orbit coupling a gap in r²SCAN is usually too narrow, so it needn't be nearer the real one than the gap without."], "values": {"highest_mode_slope_cm-1_per_GPa": 4.2, "highest_mode_gruneisen_parameter": 2.05, "least_gruneisen_parameter_of_modes_from_50_cm-1": 1.9, "modes": [{"frequency_cm-1": 150, "symmetry": "T2", "allowed_in": "Raman and infrared", "gruneisen_parameter": 1.9, "slope_cm-1_per_GPa": 2.8, "kinetic_energy_and_motion": "Sn 61%, Au 39%"}, {"frequency_cm-1": 207, "symmetry": "T2", "allowed_in": "Raman and infrared", "gruneisen_parameter": 2.05, "slope_cm-1_per_GPa": 4.2, "kinetic_energy_and_motion": "Sc 87%"}], "bulk_modulus_GPa": 101}, "structure": {"cell": {"a": 6.464}, "sites": [["Sc", "4a", 0, 0, 0], ["Au", "4c", 0.25, 0.25, 0.25], ["Sn", "4b", 0.5, 0.5, 0.5]], "relaxed_in": "r²SCAN", "starting_structure": "a measured one from the Crystallography Open Database"}, "ground_state": {"method": "r²SCAN", "program": "dft", "energy_above_hull_meV_per_atom": 0, "magnetic_order": "none"}, "notes_on_the_results": {"notes": ["A separate calculation of its harmonic spectrum, by frozen waves, found no imaginary mode at its own wavevectors."]}, "run_times": {"this_property": ["r²SCAN relaxation in a fixed cell, 3 runs (3 atoms, 8×8×8 k-mesh, 1 step): 6 s each on 4 vCPUs (AMD EPYC), summing to 18 s.", "r²SCAN DFPT Γ-point phonons with their ground state, 3 runs (3 atoms, 7×7×7 k-mesh): 11 to 13 s each on 4 vCPUs (AMD EPYC), summing to 36 s.", "Together these used 3.6 vCPU-minutes."]}}